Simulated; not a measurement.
{"reaction": "[SbCl₃(H₂O)] + Cl⁻ ⇌ [SbCl₄(H₂O)]⁻", "what": "Binding of Cl⁻, to give Sb(III) with 4 × chloride, at a net charge of −1", "ligand": {"name": "chloride", "as_a_neutral_molecule": "HCl", "SMILES_without_its_movable_protons,_and_with_its_donors_numbered": "[Cl-:1]"}, "about": "An equilibrium in water at 25 °C and infinite dilution, of the sort that decides what wet etches, cleans and polishes dissolve and keep in solution. A complex here has one central atom, and is given in its lowest form found, with whatever number of bound waters that has. Ions and ligands are crossed to fill series, so many of these species would really precipitate, polymerise or react further, or form too slowly to be seen, and none of that is considered.", "series": ["Binding of Cl⁻, to give M(III) with 4 × chloride, at a net charge of −1", "Binding of L, with a charge of −1, to give Sb(III) with 4 × L, at a net charge of −1", "Binding of Cl⁻, to give Sb(III) with n × chloride, at a net charge of +3 − n"], "method": {"solvent": "There are two models of the water, both inside a continuum. The fuller one gives each solute 12 explicit outer waters, beyond any that are bound to its centre. The other has no outer waters. The continuum has no hydrogen bonds, and hydrates small or highly charged ions too weakly, so without outer waters a reaction that neutralises charge is often too favourable by many powers of ten.", "structures": "The learned potential OrbMol-v2, with a cheap continuum and corrections from DFT, searched the number of bound waters, the donors, the protons' places, the shape and the conformation. The lowest forms were then relaxed in B3LYP-D4 by PySCF, in C-PCM water with SMD's radii, with def2-SVP on H to F, def2-TZVP on heavier atoms (less the main groups' f functions), and diffuse functions on N, chalcogens and halogens. They were ranked by their free energy in ωB97M-V, the main method, less 8 kJ/mol for each bound water, which is our estimate of its gain from outer waters. The lowest was given outer waters, as were any close second and any likely form with one or two more bound waters, which may last only among outer ones. The lowest of those was then taken, by that method and the potential's vibrations, or by DFT's own where those were in doubt. It's used in every method. The model with no outer waters uses the form from which that cluster was begun, which needn't be its own lowest. Except under its clusters, a species is described below as it is with no outer waters.", "outer_waters": "The learned potential searched about 250 arrangements of the outer waters on that form, and B3LYP-D4 relaxed the whole of the likeliest cluster in which the solute keeps its protons and ligands. Its vibrations are from one-sided differences of DFT's forces, less the potential's estimate of their anharmonic error. A solute X has the chemical potential of X(H₂O)₁₂, less that of (H₂O)₁₂ at a twelfth of the liquid's concentration. One minimum so stands for the liquid's many arrangements. Bound waters may come off as it relaxes, which leaves more than 12 outer ones, and those further ones are subtracted at water's own chemical potential. The solute's conformation isn't searched again among the waters, so it may keep an inner hydrogen bond that they would really open. A free ligand, or an ion with only water's ligands, usually has the mean of two or three independent searches. Any CCSD(T) value with outer waters is ωB97M-V's, plus what CCSD(T) changes in the reaction without them, in which each proton is for this counted as H₃O⁺ less H₂O. There is none if a species has another form among the waters.", "free_energies": "All methods share the terms for nuclear motion: a rigid rotor with B3LYP-D4's unscaled harmonic vibrations, from differences of its forces, with Grimme's free-rotor entropy for modes under about 100 cm⁻¹. Small imaginary wavenumbers, which waters' nearly free turns often give, count as real. The terms include the spin's multiplicity and the symmetry number, which for a complex and its clusters is that of its donors on the nearest ideal polyhedron, halved if it's chiral and its ligand isn't. A linear complex has the whole molecule's, if that is larger. Other forms, conformers and orbital degeneracy aren't counted. Solutes are at 1 mol/L, and water is the pure liquid.", "energies": "Final energies are single points by PySCF, in the def2-TZVPD basis with density fitting, in SMD's continuum of water at 25 °C, with SMD18's radii for Br and I and at least 2 Å for each metal. Elements past Kr have def2's scalar-relativistic core potentials, and there is no other relativity, no spin–orbit coupling and no counterpoise correction. The second continuum is C-PCM, with 1.2 times the van der Waals radii (1.32 Å for H, and at least 2.4 Å for metals) and no surface tensions. The values in a vacuum are on the same structures. There most ions with two or more negative charges don't bind their last electrons, which only the basis holds in. CCSD(T) is a composite estimate of its basis limit in a vacuum, with ωB97M-V's solvation energy added: Hartree–Fock in quadruple zeta, MP2's correlation extrapolated from triple and quadruple zeta (both by PySCF), and Psi4's DLPNO-CCSD(T) less its local MP2 in triple zeta, with its normal cut-offs, but for a tight one on pairs and looser ones on triples. The bases are jun-cc-pV(n+d)Z for H, B to F and Al to Cl, cc-pwCVnZ for the d block, and aug-cc-pwCVnZ less its highest diffuse shell for the heavier p block, with core potentials from Cu on. The d block's outer cores and the heavier p block's d shells are correlated, and other cores are frozen. On 14 small reactions of ours, the local approximation was 0.014 eV (0.6% of their mean size) from canonical CCSD(T) on average, and at most 0.04 eV (3%), and bound every complex a little too weakly.", "water": "With outer waters, a water molecule's chemical potential is the step from (H₂O)₁₂ to (H₂O)₁₃, by the means of about 16 searches of each. Without them, it's that of one molecule in the continuum, at 55.34 mol/L.", "properties": "Charges, spins and Wiberg's bond orders are of ωB97M-V's orbitals in SMD, in intrinsic atomic orbitals that are built on the free atoms' Hartree–Fock orbitals. The frontier levels are that calculation's too, where the lowest empty one is often a diffuse state, and the dipole is about the centre of mass.", "tests": "Of 464 species that were searched again with twice the starts, 13 came out over 14 kJ/mol lower with outer waters, which is 2.5 powers of ten in a constant, and 13 as much higher. The largest fall was 25 kJ/mol. Of 925 searches of outer waters on ions that had several, 1 ended over 25 kJ/mol above their middle one, or the lower of two. Such a stray is left out, but wouldn't be noticed in a complex with a ligand, which nearly always has only one. In 189 reactions with no outer waters, ωB97M-V/def2-QZVPPD was 2.9 kJ/mol from the main method on average (4.2% of their free energies' mean size). In 189 reactions with no outer waters, ωB97M-V by Psi4 was 0.9 kJ/mol from the main method on average (1.3% of their free energies' mean size).", "runs": "The runs below include those on rival forms, whose warnings needn't apply to the forms that are used."}, "results": [{"model": "with 12 outer waters", "equation": "[SbCl₃(H₂O)] + Cl⁻ ⇌ [SbCl₄(H₂O)]⁻", "known_error": "Against 553 binding constants that were measured, or follow from measured constants, ωB97M-V's values with 12 outer waters were 2.5 powers of ten off on average (50% of their mean size), with a mean error of +1.8. The other methods' average misses were: PBE0-D3(BJ) 3.3, r²SCAN-D4 2.9, CCSD(T) 2.5 (on 131). Between like-charged cases that differ only in the ion or the ligand, the 2741 changes were off by 67% of their measured mean size, and 92% of the 1754 of a power of ten or more had the right sign. Within one oxidation state, the 2708 changes were off by 67% of their measured mean size, and 92% of the 1736 of a power of ten or more had the right sign. The check of ωB97M-V, whose marks were 2 powers of ten, 50% and 85%, was missed. For the 270 with a ligand that we class, like this one, as binding by one donor, the mean error was +0.3, with a standard deviation of 1.9. For the 16 with this case's charges, the mean error was −0.1, with a standard deviation of 2.0. For the 39 with this ligand, the mean error was −1.0, with a standard deviation of 2.0. Too few have this ion to give an error for those.", "scatter": "Independent searches of one solute's outer waters scatter by about 6 kJ/mol, which here is a standard deviation of about 1.5 in the value.", "log₁₀ K of binding": {"ωB97M-V": 0.2, "PBE0-D3(BJ)": 0.2, "r²SCAN-D4": 0.1, "CCSD(T)": 0.5}, "agreement": "The 4 methods agree in sign, and span 0.4. They share the structures and the model of the water, whose errors aren't in that spread."}, {"model": "with no outer waters", "equation": "[SbCl₃(H₂O)] + Cl⁻ ⇌ [SbCl₄(H₂O)]⁻", "known_error": "Against 553 binding constants that were measured, or follow from measured constants, ωB97M-V's values with no outer waters were 9.3 powers of ten off on average (185% of their mean size), with a mean error of +9.3. The other methods' average misses were: PBE0-D3(BJ) 10.0, r²SCAN-D4 10.1, LC-ωPBE-D3(BJ) 10.4, CCSD(T) 9.1 (on 188). Between like-charged cases that differ only in the ion or the ligand, the 2741 changes were off by 121% of their measured mean size, and 93% of the 1754 of a power of ten or more had the right sign. Within one oxidation state, the 2708 changes were off by 120% of their measured mean size, and 93% of the 1736 of a power of ten or more had the right sign. The check of ωB97M-V, whose marks were 2 powers of ten, 50% and 85%, was missed. For the 270 with a ligand that we class, like this one, as binding by one donor, the mean error was +6.9, with a standard deviation of 5.1. For the 16 with this case's charges, the mean error was +8.7, with a standard deviation of 4.2. For the 39 with this ligand, the mean error was +8.3, with a standard deviation of 4.2. Too few have this ion to give an error for those.", "log₁₀ K of binding": {"ωB97M-V": 3.9, "PBE0-D3(BJ)": 5.3, "r²SCAN-D4": 5.8, "LC-ωPBE-D3(BJ)": 3.5, "CCSD(T)": 4.3}, "agreement": "The 5 methods agree in sign, and span 2.3, or 59% of ωB97M-V's value. They share the structures and the model of the water, whose errors aren't in that spread.", "in_another_continuum": {"ωB97M-V in C-PCM": 4.3}}], "free_energy's_parts_kJ_per_mol": {"ωB97M-V energy in a vacuum": -156.4, "ωB97M-V SMD solvation": 112.3, "B3LYP-D4 nuclear motion, with spin and symmetry": 21.6, "total with no outer waters": -22.4, "ωB97M-V change to the model with outer waters": 21.3, "total with 12 outer waters": -1.2}, "species": [{"species": "[SbCl₃(H₂O)]", "spin": "singlet", "coordination_number": 4, "shape": "seesaw", "opposite_each_other": ["Cl and H₂O"], "bonds_to_the_centre": [{"donor": "Cl", "B3LYP-D4_lengths_Å": [2.424, 2.429, 2.485], "ωB97M-V_bond_orders": [0.79, 0.79, 0.69]}, {"donor": "H₂O", "B3LYP-D4_lengths_Å": [2.6], "ωB97M-V_bond_orders": [0.16]}], "ωB97M-V_charges_e": {"Sb": 1.3, "Cl, on average": -0.47, "H₂O": 0.1}, "most_positive_proton": {"on": "O", "ωB97M-V_charge_e": 0.428, "B3LYP-D4_bond_length_Å": 0.972}, "ωB97M-V_levels_eV": {"highest filled": -10.047, "lowest empty": 0.063}, "ωB97M-V_dipole_D": 9.17, "ωB97M-V_SMD_solvation_energy_kJ_per_mol": -76.1, "CCSD_T1_diagnostic": 0.0126, "B3LYP-D4_zero_point_energy_kJ_per_mol": 70.4, "symmetry_number": 1, "searched": {"relaxations by the learned potential": 352, "constitutions ranked by DFT": 9, "forms that DFT began to relax": 10}, "other_forms": [{"form": "[SbCl₃(H₂O)₂]", "spin": "singlet", "shape": "square pyramidal", "donors": {"Cl": 3, "H₂O": 2}, "free_energy_above_it_with_no_outer_waters_kJ_per_mol": {"ωB97M-V": 8.5, "PBE0-D3(BJ)": 8.4, "r²SCAN-D4": 6.5, "LC-ωPBE-D3(BJ)": 10.8}}, {"form": "[SbCl₃]", "spin": "singlet", "shape": "trigonal pyramidal", "donors": {"Cl": 3}, "free_energy_above_it_with_no_outer_waters_kJ_per_mol": {"ωB97M-V": -2.2, "PBE0-D3(BJ)": -2.3, "r²SCAN-D4": -0.1, "LC-ωPBE-D3(BJ)": -4.3}}], "forms_compared_with_outer_waters": {"about": "Each is from its own search, and as DFT left it. Their free energies are by ωB97M-V and the learned potential's vibrations, and are unsure by about 10 kJ/mol. ", "forms": [{"form": "[SbCl₃(H₂O)]", "spin": "singlet", "shape": "seesaw", "donors": {"Cl": 3, "H₂O": 1}, "free_energy_kJ_per_mol": 0}, {"form": "[SbCl₃(H₂O)₂]", "spin": "singlet", "shape": "square pyramidal", "donors": {"Cl": 3, "H₂O": 2}, "free_energy_kJ_per_mol": 11}]}, "its_clusters_with_outer_waters": [{"hydrogen_bonds_given_to_the_outer_waters": 2, "hydrogen_bonds_taken_from_them": 2, "ωB97M-V_charge_on_them_e": 0.09, "B3LYP-D4_bonds_to_the_centre_Å": {"Cl": [2.426, 2.449, 2.533], "H₂O": [2.416]}, "ωB97M-V_chemical_potential_less_that_with_no_outer_waters_kJ_per_mol": 18.7}]}, {"species": "Cl⁻", "spin": "singlet", "ωB97M-V_most_negative_donor's_charge_e": -1.0, "ωB97M-V_levels_eV": {"highest filled": -8.9, "lowest empty": 2.17}, "ωB97M-V_dipole_D": 0.0, "ωB97M-V_SMD_solvation_energy_kJ_per_mol": -269.7, "CCSD_T1_diagnostic": 0.0066, "B3LYP-D4_zero_point_energy_kJ_per_mol": 0.0, "symmetry_number": 1, "its_clusters_with_outer_waters": [{"hydrogen_bonds_given_to_the_outer_waters": 0, "hydrogen_bonds_taken_from_them": 4, "ωB97M-V_charge_on_them_e": -0.25, "ωB97M-V_chemical_potential_less_that_with_no_outer_waters_kJ_per_mol": -32.2}, {"hydrogen_bonds_given_to_the_outer_waters": 0, "hydrogen_bonds_taken_from_them": 4, "ωB97M-V_charge_on_them_e": -0.27, "ωB97M-V_chemical_potential_less_that_with_no_outer_waters_kJ_per_mol": -30.5}, {"hydrogen_bonds_given_to_the_outer_waters": 0, "hydrogen_bonds_taken_from_them": 4, "ωB97M-V_charge_on_them_e": -0.26, "ωB97M-V_chemical_potential_less_that_with_no_outer_waters_kJ_per_mol": -31.9}]}, {"species": "[SbCl₄(H₂O)]⁻", "spin": "singlet", "coordination_number": 5, "shape": "distorted square pyramidal", "opposite_each_other": ["Cl and Cl", "Cl and H₂O"], "bonds_to_the_centre": [{"donor": "Cl", "B3LYP-D4_lengths_Å": [2.447, 2.503, 2.658, 2.661], "ωB97M-V_bond_orders": [0.75, 0.67, 0.47, 0.47]}, {"donor": "H₂O", "B3LYP-D4_lengths_Å": [2.708], "ωB97M-V_bond_orders": [0.12]}], "ωB97M-V_charges_e": {"Sb": 1.24, "Cl, on average": -0.58, "H₂O": 0.08}, "most_positive_proton": {"on": "O", "ωB97M-V_charge_e": 0.422, "B3LYP-D4_bond_length_Å": 0.971}, "ωB97M-V_levels_eV": {"highest filled": -8.723, "lowest empty": 0.324}, "ωB97M-V_dipole_D": 7.81, "ωB97M-V_SMD_solvation_energy_kJ_per_mol": -233.5, "CCSD_T1_diagnostic": 0.0123, "B3LYP-D4_zero_point_energy_kJ_per_mol": 70.0, "symmetry_number": 1, "searched": {"relaxations by the learned potential": 352, "constitutions ranked by DFT": 9, "forms that DFT began to relax": 12}, "other_forms": [{"form": "[SbCl₄]⁻", "spin": "singlet", "shape": "seesaw", "donors": {"Cl": 4}, "free_energy_above_it_with_no_outer_waters_kJ_per_mol": {"ωB97M-V": -10.6, "PBE0-D3(BJ)": -10.6, "r²SCAN-D4": -7.9, "LC-ωPBE-D3(BJ)": -13.6}}], "B3LYP-D4_harmonic_wavenumbers_cm⁻¹": "54 64 68 76 95 104 126 130 139 157 203 253 296 363 428 1572 3750 3829", "B3LYP-D4_atoms_Å": "Sb 0.000 0.000 0.000; Cl -0.177 -2.435 -0.168; Cl 1.549 0.136 -1.962; Cl -2.128 0.229 -1.577; Cl 2.036 -0.300 1.686; O -1.695 -0.477 2.057; H -2.070 0.381 2.313; H -2.459 -0.997 1.758", "forms_compared_with_outer_waters": {"about": "Each is from its own search, and as DFT left it. Their free energies are by ωB97M-V and the learned potential's vibrations, and are unsure by about 10 kJ/mol. ", "forms": [{"form": "[SbCl₄(H₂O)]⁻", "spin": "singlet", "shape": "square pyramidal", "donors": {"Cl": 4, "H₂O": 1}, "free_energy_kJ_per_mol": 0}, {"form": "[SbCl₄]⁻", "spin": "singlet", "shape": "seesaw", "donors": {"Cl": 4}, "free_energy_kJ_per_mol": 8}]}, "its_clusters_with_outer_waters": [{"hydrogen_bonds_given_to_the_outer_waters": 2, "hydrogen_bonds_taken_from_them": 6, "ωB97M-V_charge_on_them_e": -0.12, "B3LYP-D4_bonds_to_the_centre_Å": {"Cl": [2.437, 2.511, 2.573, 2.895], "H₂O": [2.606]}, "ωB97M-V_chemical_potential_less_that_with_no_outer_waters_kJ_per_mol": 8.3}], "the_first_cluster's_B3LYP-D4_atoms_Å": "Sb 0.000 0.000 0.000; Cl -1.388 -1.774 0.931; Cl 0.940 -1.566 -1.723; Cl -1.870 0.730 -1.609; Cl 2.114 -0.713 1.845; O -1.179 1.384 1.868; H -0.707 2.246 1.719; H -2.132 1.523 1.644; O 1.503 2.697 -1.183; H 0.984 2.712 -2.001; H 2.072 3.513 -1.196; O 2.691 2.876 5.378; H 2.553 3.813 5.581; H 1.891 2.411 5.737; O -0.209 0.023 4.052; H -0.650 0.549 3.344; H 0.567 -0.349 3.594; O 0.464 3.448 1.307; H 1.214 3.114 1.865; H 0.709 3.160 0.398; O 4.550 3.090 0.845; H 3.926 2.954 1.594; H 4.370 2.305 0.278; O 2.570 2.433 2.699; H 2.618 2.588 3.678; H 2.484 1.468 2.580; O -3.747 1.544 0.943; H -4.140 2.430 0.895; H -3.451 1.353 0.033; O 0.540 1.450 6.240; H -0.220 1.995 6.497; H 0.239 0.951 5.436; O 3.140 4.830 -0.803; H 2.556 5.358 -0.211; H 3.702 4.298 -0.189; O 2.033 -3.899 1.192; H 2.177 -4.333 2.046; H 2.046 -2.945 1.401; O 3.609 0.925 -0.661; H 2.811 1.443 -0.915; H 3.296 0.336 0.049; O 1.272 6.057 0.889; H 1.644 6.415 1.709; H 0.915 5.169 1.135"}], "run_times": ["a search by a learned potential (OrbMol-v2, with a cheap continuum), with single points by B3LYP-D4 in C-PCM water in PySCF, 3 runs (3 to 11 atoms): 18 to 134 s each on 8 vCPUs (AMD EPYC).", "relaxation of the likeliest forms by B3LYP-D4 in C-PCM water, in PySCF, 4 runs (8 to 11 atoms): 210 to 268 s each on 8 vCPUs (AMD EPYC).", "a search by a learned potential (OrbMol-v2, with a cheap continuum), with single points and forces by B3LYP-D4 in C-PCM water in PySCF, 2 runs (10 to 11 atoms): 93 to 138 s each on 8 vCPUs (AMD EPYC).", "relaxation of the likeliest forms by B3LYP-D4 in C-PCM water, in PySCF (3 atoms): 17 s on 4 vCPUs (AMD EPYC).", "vibrations by B3LYP-D4 in C-PCM water, in PySCF, 6 runs (3 to 10 atoms): 5 to 270 s each on 4 vCPUs (AMD EPYC, Intel Xeon).", "def2-TZVPD single points in PySCF, in four functionals in SMD water, and in ωB97M-V also in C-PCM and a vacuum, 15 runs (1 to 10 atoms): 9 to 205 s each on 4 vCPUs (AMD EPYC, Intel Xeon).", "a search of outer waters by a learned potential (OrbMol-v2, with a cheap continuum), 7 runs (37 to 46 atoms): 419 to 884 s each on 32 vCPUs (AMD EPYC, Intel Xeon).", "relaxation with outer waters by B3LYP-D4 in C-PCM water, in PySCF, 7 runs (37 to 46 atoms): 310 to 1,049 s each on 16 vCPUs (AMD EPYC, Intel Xeon).", "def2-TZVPD single points in PySCF, in three functionals in SMD water, 4 runs (41 to 46 atoms): 643 to 786 s each on 16 vCPUs (AMD EPYC, Intel Xeon).", "vibrations with outer waters by B3LYP-D4 in C-PCM water, in PySCF, 7 runs (37 to 44 atoms): 642 to 1,286 s each on 32 vCPUs (AMD EPYC, Intel Xeon).", "single point by B3LYP-D4 in C-PCM water, in PySCF (1 atoms): 11 s on 4 vCPUs (AMD EPYC).", "def2-TZVPD single points in PySCF, in three functionals in SMD water, 3 runs (37 atoms): 535 to 639 s each on 8 vCPUs (AMD EPYC, Intel Xeon)."]}